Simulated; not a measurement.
{"formula": "RbPbO2", "space_group": "P-1", "property": "band gap", "method": {"name": "HSE06, without phonons or spin–orbit coupling, but for the values that name the coupling", "program": "dft", "known_error": "In our tests on 150 semiconductors to which it gave 1 to 4 eV, HSE06 missed the measured gap by 0.3 eV on average, and was up to about 1 eV too narrow in ionic ones."}, "notes": ["The change that spin–orbit coupling makes to the gap is from HSE06 made self-consistent with it.", "Coordinates of k are in the reciprocal axes of the conventional cell."], "values": {"band_gap_eV": 2.73, "gap_type": "indirect", "valence_top_at": "zone-boundary point k = (0.5, 0, −0.5)", "conduction_bottom_at": "zone-boundary point k = (0.5, 0, 0)", "least_direct_gap_eV": 2.9, "least_direct_gap_at": "zone-boundary point k = (0.5, 0, 0)", "band_gap_with_spin_orbit_eV": 2.74, "least_direct_gap_with_spin_orbit_eV": 2.91}, "structure": {"cell": {"a": 6.79, "b": 7.056, "c": 7.765, "alpha": 116.3, "beta": 96.05, "gamma": 103.57}, "sites": [["Rb", "2i", 0.027, 0.2406, 0.2446], ["Rb", "2i", 0.4591, 0.7458, 0.4905], ["Pb", "2i", 0.086, 0.2842, 0.7648], ["Pb", "2i", 0.4925, 0.7612, 0.9994], ["O", "2i", 0.284, 0.5362, 0.7091], ["O", "2i", 0.294, 0.0809, 0.7167], ["O", "2i", 0.2979, 0.4779, 0.0612], ["O", "2i", 0.3248, 0.0103, 0.0923]], "relaxed_in": "r²SCAN", "starting_structure": "a calculated one from the Alexandria database"}, "ground_state": {"method": "r²SCAN", "program": "dft", "energy_above_hull_meV_per_atom": 0, "band_gap_eV": 2.06, "band_gap_with_spin_orbit_eV": 2.08, "magnetic_order": "none"}, "run_times": {"this_property": ["HSE06 single point with band energies, 2 runs (16 atoms): 16 s (12 k-points, bands at 2 k-points) and 21 s (36 k-points, bands at 6 k-points) on 16 vCPUs (AMD EPYC).", "HSE06+SOC single point with band energies (16 atoms, 12 k-points, bands at 2 k-points): 61 s on 16 vCPUs (AMD EPYC).", "Together these used 26 vCPU-minutes."]}}